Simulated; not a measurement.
{"formula": "Sc2Co", "space_group": "C2/m", "property": "relaxed structure and formation energy", "method": {"name": "r²SCAN", "program": "dft", "known_error": "On magnetic metals in our tests, it missed measured formation enthalpies by 0.08 eV per atom and volumes by 2% on average. Its competing phases and elements may have used any of our builds. Put on one zero, their energies agreed within 0.13 meV per atom in nine of ten, but about one magnetic run in fifty ended in another state."}, "notes": ["A learned potential took the relaxation's first steps, and DFT finished it. No distortion of lower symmetry was looked for, except any that an order of spins or orbitals brings, so the crystal may be unstable against one.", "The hull is built from a list of measured and predicted phases of these elements, in the same method. Most of those were relaxed by a learned potential and then loosely by DFT, which in a few left the potential's cell as it was.", "In our tests the cohesive energies of 22 transition metals missed by 0.4 eV per atom on average, and a compound carries its elements' errors in proportion.", "The states at the Fermi level are averaged over about 0.1 eV.", "A label such as Sc1 counts that element's sites, in the structure's order.", "The formation energy is relative to hcp Sc (ferromagnetic in r²SCAN, unlike the real metal; the moments lower that metal by about 40 meV per Sc atom) and ferromagnetic fcc Co (lower in r²SCAN than its usual form).", "r²SCAN puts the magnetic metals Cr, Fe and Co too low in energy beside many of their compounds, so one that has been made can seem unstable, most of all where that element is among its competing phases. In our tests, the formation energies of CoSb, Co₂P, Zr₂Co, HfCo₂, FeGe, FeSi and Cr₃Si lay about 0.1 to 0.2 eV per atom above measured ones, but those of Pt's alloys with Cr or Fe (CrPt₃, FePt, FePt₃ and Fe₃Pt) lay about as far below.", "r²SCAN can give a metal moments that are too large, or that the real one lacks, and can choose the wrong order."], "values": {"formation_energy_eV_per_atom": -0.151, "energy_above_hull_meV_per_atom": 46, "cohesive_energy_eV_per_atom": 4.41, "band_gap_eV": 0.0, "states_at_fermi_level_per_eV_per_atom": 0.6, "unenhanced_sommerfeld_coefficient_mJ_per_K2_per_mol_of_atoms": 1.4, "density_g_per_cm3": 4.28, "volume_Å3_per_atom": 19.25, "magnetic_order": "antiferromagnetic", "kind_of_order_is_decided_in_this_method": true, "net_moment_μB_per_formula_unit": 0.0, "dimensions_of_bonding": 3, "is_polar": false, "nearest_neighbours_Å": {"Sc–Co": 2.59}, "neighbours": {"Sc1": "4 Co (2 at 2.61 and 2 at 2.70 Å) and 10 Sc at 3.15 to 3.49 Å", "Sc2": "3 Co (1 at 2.59 and 2 at 2.63 Å) and 10 Sc at 3.14 to 3.47 Å", "Co": "7 Sc at 2.59 to 2.70 Å and 1 Co at 2.74 Å"}, "lowest_mixture_of_other_formulas": [{"formula": "ScCo", "space_group": "Pm-3m", "share_of_atoms": 0.667, "formation_energy_eV_per_atom": -0.295, "structure_is_from": "the Materials Project"}, {"formula": "Sc", "share_of_atoms": 0.333}], "energy_above_that_mixture_meV_per_atom": 46}, "measured": ["Measured on Sc2Co (I4/mcm): formation enthalpy -80.09 kJ/mol (powder, direct synthesis calorimetry).", "Measured on Sc2Co (I4/mcm): formation enthalpy -80.09 kJ/mol, or -0.2767 eV/atom (powder, direct synthesis calorimetry).", "Measured on Sc2Co (I4/mcm): formation enthalpy -80.2 kJ/mol (give or take 0.02, by direct synthesis calorimetry).", "Measured on Sc2Co (I4/mcm): volume 19.04 Å³/atom (diffraction)."], "structure": {"cell": {"a": 11.271, "b": 3.287, "c": 7.411, "beta": 122.74}, "sites": [["Sc", "4i", 0.0887, 0, 0.3937], ["Sc", "4i", 0.3365, 0, 0.929], ["Co", "4i", 0.3741, 0, 0.3061]], "relaxed_in": "r²SCAN", "before_relaxation": {"source": "a calculated one from the Alexandria database", "space_group": "C2/m", "cell": {"a": 10.879, "b": 3.421, "c": 7.291, "beta": 122.92}, "sites": [["Sc", "4i", 0.0853, 0, 0.3812], ["Sc", "4i", 0.3301, 0, 0.922], ["Co", "4i", 0.3719, 0, 0.3172]]}}, "notes_on_the_results": {"notes": ["Another structure of this formula, a measured one (COD 1524513) in space group I4/mcm, lies 18 meV per atom above the crystal."]}, "run_times": {"relaxation_and_ground_state": ["The learned potential PET-OMat, first guess at the structure, which DFT may not use (6 atoms): 7 s on 4 vCPUs (Intel Xeon).", "r²SCAN single point, 8 runs (6 atoms): from 10 s (108 k-points, spin-polarised) to 40 s (288 k-points, spin-polarised, light settings) on 4 vCPUs, summing to 3.0 min.", "r²SCAN single point, 13 runs (spin-polarised): from 8 s (12 atoms, 150 k-points, light settings) to 27 s (12 atoms, 200 k-points, light settings) on 16 vCPUs, summing to 3.5 min.", "r²SCAN relaxation, 2 runs (spin-polarised): 21 s (6 atoms, 375 k-points, 7 steps) and 21 s (12 atoms, 225 k-points, 6 steps) on 16 vCPUs (AMD EPYC).", "r²SCAN single point with band energies (12 atoms, 432 k-points, bands at 261 k-points, spin-polarised): 38 s on 16 vCPUs (AMD EPYC).", "Together these used 90 vCPU-minutes."]}}